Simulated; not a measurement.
{"formula": "MoTe2", "space_group": "P-6m2", "property": "point defect", "of": {"defect": "O on Te's site", "site": ["Te", "2g", 0, 0, 0.4037]}, "method": {"name": "r²SCAN+rVV10 supercell at one k-point, searched from several starting structures in PBEsol, corrected for its size, and set against HSE06's band edges", "program": "VASP 6.6.1, with our DFT code for the band edges and the permittivity, and pydefect 0.10.1 for the correction", "known_error": "This sort of defect wasn't checked systematically, but donors' levels deeper than 0.1 eV were 0.4 eV from measured ones on average, and anion vacancies' 0.6 eV; formation energies were 0.5 eV off for Schottky and Frenkel pairs, nearly all in halides, and a like calculation of neutral oxygen vacancies was 0.8 eV off."}, "notes": ["Charges from +2 to −2 were calculated, in a supercell of 81 atoms whose images lie 10.6 Å apart. There, at one mean-value k-point, away from Γ, VASP relaxed 15 defect structures with PBEsol, and then, with r²SCAN+rVV10, the best at each charge that the defect held. A relaxation stops, often at its first step in the second functional, once it is predicted to gain under 4 meV more in the first or 8 meV in the second, and that gain is counted. One that runs out of steps may have up to 50 meV left. The size correction (after Kumagai and Oba) uses a static permittivity of 7.2 to 19.6 by axis. Of three sites it is on the one that is lowest at a charge of 0, by 0.06 and 0.08 eV in PBEsol. Its other charges were started only there, and on another site its levels may differ.", "O₂ is taken as no richer than at 1000 K and 1 bar, and all else is at 0 K.", "The remaining notes are on the crystal's structure and ground state.", "Without spin–orbit coupling, a narrow gap in r²SCAN+rVV10 of a compound of Sb, Te, Hg or Tl can be too wide as well as too narrow."], "caution": "Some of these results are doubtful; see the notes after them.", "values": {"host_band_gap_eV": 1.28, "stable_charges": [0], "transition_levels": [], "formation_energy_with_fermi_level_at_valence_band_top_eV": {"0": 1.05, "-1": 2.4}, "formation_energy_with_fermi_level_in_mid_gap_eV": 1.05, "growth_for_these_energies": {"favours_the_defect": "most", "chemical_potentials_from_elements_at_0_K_eV": {"O": -3.1, "Te": -0.31}, "in_equilibrium_with": ["solid MoO₂ from the Materials Project"]}}, "structure": {"cell": {"a": 3.54, "c": 22.015}, "sites": [["Mo", "1a", 0, 0, 0], ["Mo", "2h", "1/3", "2/3", 0.3222], ["Te", "2g", 0, 0, 0.2406], ["Te", "2g", 0, 0, 0.4037], ["Te", "2h", "1/3", "2/3", 0.0815]], "relaxed_in": "r²SCAN+rVV10", "starting_structure": "a calculated one from the Alexandria database"}, "ground_state": {"method": "r²SCAN+rVV10", "program": "our DFT code", "energy_above_hull_meV_per_atom": 11, "magnetic_order": "none"}, "notes_on_the_results": {"notes": ["Aligned by the mean electrostatic potential, HSE06's valence-band top lies 0.21 eV below r²SCAN+rVV10's, and its conduction-band bottom 0.13 eV above r²SCAN+rVV10's, whose gap is 0.93 eV with the supercell's settings. These values leave out spin–orbit coupling, which narrows the ground state's gap by 0.02 eV. Unless it is said below, a deep level stays put while those edges move, so its depth changes by that edge's shift.", "The defect is neutral at every Fermi level, with no level in the gap. No negative state was found to be stable in the gap (though the crossing (0/−1) lies only 0.08 eV inside the conduction band).", "At a charge of 0, it has 3 Mo at 2.07 Å, where Te had 3 Mo at 2.72 Å, and lies 0.9 Å off the site.", "These further numbers aren't settled. A state at a charge of −2 isn't counted, since some of the charge is in a band. If it is counted, then by r²SCAN+rVV10's own states, at 0, −1 and −2, (0/−2) lies 0.01 eV below the conduction-band bottom. A carrier in a wide orbital is counted from its band edge there, and moves with it from r²SCAN to HSE06. The energy of so spread an electron depends on the cell. At its one k-point, the perfect crystal's lowest empty level lies 0.22 eV above the conduction-band bottom.", "At a charge of −1, where it isn't stable, the last carriers may be the band's own, which only so small a cell holds near the defect. An electron that might trap itself beside it wasn't sought. Only the nearest neighbours are listed, so longer bonds may be left out.", "The remaining notes are on the crystal's structure and ground state.", "The crystal lies 11 meV per atom above another structure of this formula, a measured one (COD 9009147) in space group P6_3/mmc."]}, "run_times": {"this_property": ["Our DFT code, r²SCAN single point, 2 runs (9 atoms): 6 s (49 k-points) and 12 s (242 k-points) on 4 vCPUs (AMD EPYC).", "Our DFT code, r²SCAN single point with band energies, 3 runs (9 atoms): from 11 s (128 k-points, bands at 4 k-points) to 22 s (162 k-points, bands at 75 k-points) on 4 vCPUs (AMD EPYC), summing to 47 s.", "Our DFT code, HSE06 single point with band energies (9 atoms, 128 k-points, bands at 3 k-points): 1.9 min on 16 vCPUs (AMD EPYC).", "Our DFT code, HSE06 single point (9 atoms, 128 k-points): 57 s on 16 vCPUs (AMD EPYC).", "Our DFT code, r²SCAN DFPT Γ-point phonons, permittivity and Born charges with their ground state (9 atoms, 162 k-points, further k-points of its own for the field's response): 67 s on 16 vCPUs (AMD EPYC).", "pydefect, finite-size charge corrections, 14 runs: 2 to 9 s each on 4 vCPUs, summing to 55 s.", "Its runs, timed or not, include those on the perfect crystal, and any on an element, but not those behind its hull of competing phases."]}}